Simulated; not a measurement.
{"property": "capture of carriers at a defect's level", "host": "α-Al₂O₃", "formula": "Al2O3", "space_group": "R-3c", "defect": "Hf on a site of Al next to Zn on a site of Al", "symbol": "Hf_Al–Zn_Al", "level": "(-1/-2)", "series": ["Capture at the levels of Hf_Al–Zn_Al in α-Al₂O₃", "Capture at the (-1/-2) level of Hf_Al in α-Al₂O₃, alone and with a neighbouring defect", "Capture at the (-1/-2) level of Zn_Al in α-Al₂O₃, alone and with a neighbouring defect"], "method": "Every value is calculated by DFT, and not measured, in our plane-wave PAW DFT code. Each is under its method's name: the screened hybrid HSE06; DD-r²SCAN, which is r²SCAN with a share of 1/ε∞ = 0.322 of unscreened exact exchange; the middle-range hybrid HISS; or plain r²SCAN, whose gap is too narrow. The cell has 190 sites, on r²SCAN's lattice, with one mean-value k-point and smooth cutoffs centred on 510 eV (HSE06 and HISS) and 540 eV (DD-r²SCAN and r²SCAN). Each charge's start came from a search of many sites, shapes and spins in r²SCAN and HSE06, on an earlier build. HSE06 relaxed those starts. To find two states that a downhill path joins, one charge's structure is then given the other charge and relaxed. Each method relaxed both states at those spins, and followed each along the line through the minima, with closed shells kept unpolarised. Lower electronic states were searched for at both minima's structures, and not at the other points. The points take a looser SCF tolerance than the default, which moved a test's energy by under 0.2 meV. Where the carrier leaves its orbital on the defect, the difference of the two curves is extended as a straight line. Levels have Kumagai and Oba's correction (Phys. Rev. B 89, 195205), and count from that method's own band edges. The ions beyond the cell are added, as a second vibration that a point charge displaces, to the relaxation energies, Huang–Rhys factors, light, barriers and cross-sections. Cross-sections follow Alkauskas, Yan and Van de Walle (Phys. Rev. B 90, 075202), on each method's anharmonic curves. All take HSE06's electron–phonon coupling with the bands within 26 meV of the edge, uncorrected for the cell's charge, and a point charge's Sommerfeld factor at HSE06's harmonic mean mass. That analysis is by our own code. There is no spin–orbit coupling, dispersion term, vibrational entropy or narrowing of the gap by vibrations.", "lab_check": {"result": "This kind missed most of the marks that were set before it was compared with measurements. Only its levels passed. The figures are HSE06's, mostly for Si, Ge and GaN, and no gate oxide or silicon nitride was checked.", "levels": "Passed in HSE06 and DD-r²SCAN, and missed in the other two. 55 of 57 were found, and missed by 0.13 eV on average (10% of the gap), and by up to 0.67. DD-r²SCAN's missed by 0.13, HISS's by 0.18 and r²SCAN's by 0.28. Differences within a host missed by 0.14 eV, which is 90% of their mean size, though those over 0.2 eV had the right sign in 93% of pairs. The only three in oxides (Ga₂O₃ and ZnO) were all about 0.4 eV too shallow (34 to 71% of their depth). HSE06's gaps of GaN and AlN are 8% too narrow, and the other hybrids' 5 to 16% too wide. Oxides' gaps may be further off.", "relaxation_energies": "Missed. 20 were too large by 0.17 eV on average (53% of the measured mean), as an offset and not a factor, and the other hybrids' were larger still. In GaN about 0.07 eV of that comes from how the measured ones are defined. Changes within a host were good to 28%, and those over 0.1 eV had the right sign in 96% of pairs. Ten phonon energies were 37% too low, largely as they leave out the ions beyond the cell.", "light": "Missed. All 16 energies were too low, by 0.45 eV on average (17%; DD-r²SCAN's missed by 12% and HISS's by 11%) and by up to 1.3 in ZnO, though changes over 0.2 eV within a host all had the right sign. Ten widths in GaN were within 11% on average, but their order was unreliable.", "cross_sections": "Missed badly. 30 of 44 got a value. The 16 that release under three times their relaxation energy were off by a median factor of 10, and by up to 10⁵. The other 14 were off by a median factor of about 6,000, and by up to 10¹⁰ or more, nearly all too low, as were all 7 at attractive centres.", "barriers": "Missed. The cross-sections' own had a value for only 11, which missed by 0.02 eV on average, or as much as their size. Of the 16 classical barriers on the curves, 8 were under 0.1 eV, and the rest were 0.12 to 2.3 eV. So a high barrier or a small cross-section here doesn't show that the real capture is slow."}, "known_error": "A random sample, of 69 levels of 25 defects, was repeated in HSE06 in a cell about twice as large, at one k-point. In gaps over 2 eV the levels moved by 0.3% of the gap on average, the relaxation energies by 1.5% of their mean and the barriers by 5% of theirs. In narrower gaps those were 1.3%, 7% and 27%, the last mostly in a few cases. Cross-sections typically moved under twofold, but at worst by over 10⁵ (in Ge). By the later, fuller set of those repeats, about one in nine distances between the minima, and one in seven Huang–Rhys factors, moved by 10% or more. Searching 26 crossings in all coordinates changed their barriers by about 20% of their mean, and lowered 5 by over 0.1 eV. In a small cell, VASP's HSE06 repeated 172 sums of the two relaxation energies to 0.3% of their mean in the wider gaps, and to 0.5% in the narrower. In one more it ended in another electronic state, and was 55% higher. A barrier that rests on an extended curve is rough. Searching 61 defects again, with three times the random moves, found a lower state at 7 of their 183 stable charges (4%).", "definitions": "Q is the mass-weighted distance along the straight line from the higher charge's minimum (x = 0) to the lower's (x = 1). A charge's relaxation energy is its energy at the other's structure above its own minimum. Its phonon energy is from the cell's curvature along Q about that minimum, and its Huang–Rhys factor counts the phonons in its relaxation. A barrier on the curves is the least classical energy at which the two states meet, with the carrier at its band's edge. Tunnelling or a crossing off the line can make a real activation energy far lower, and a repulsive centre's field adds to it. Marcus's is (released − λ)²/4λ, for the mean relaxation energy λ, where the two are within twofold. A capture is inverted if it releases more than the final charge's relaxation energy. Light's energies are vertical ones, between the level and that band's edge. They're given where they lie in the gap and both charges keep the carrier on the defect, and don't show that it glows. A width is at half height, for a Gaussian. It takes one vibration along the line for all those in the cell, and so is narrower than they would give wherever soft and stiff ones both take part. A cross-section is for direct capture by many phonons alone, into one final structure, and is the coefficient over √(3kT/m), with the density-of-states mass. It leaves out capture through excited or hydrogen-like states, other vibrations, Auger capture and light, so a real one can be far larger. The carrier is taken to be in its band, though many oxides trap holes by themselves. A host's atom between the sites, with an empty site beside it, has sometimes just swung aside by about 1 Å, with its bonds whole. A small v is a vacancy.", "notes_with_values_in_HSE06_unless_they_name_another_method": ["Some of these results are doubtful; see the notes after them."], "band_gap_eV": {"HSE06": 8.11, "DD-r²SCAN": 10.15, "HISS": 9.45, "r²SCAN": 7.15}, "level_above_valence_band_eV": {"HSE06": 7.66, "DD-r²SCAN": 9.0, "HISS": 8.51, "r²SCAN": 6.84}, "distance_between_the_minima_u½Å": {"HSE06": 3.21, "DD-r²SCAN": 6.17, "HISS": 5.85, "r²SCAN": 2.77}, "longest_move_of_an_atom_Å": {"HSE06": 0.24, "DD-r²SCAN": 0.39, "HISS": 0.37, "r²SCAN": 0.22}, "part_of_each_relaxation_energy_from_ions_beyond_the_cell_eV": 0.39, "states": [{"charge": -1, "net_spin_μB": 1, "structure_in_HSE06": "One Hf lies on a 6-fold site of Al, with 6 O at 2.06 to 2.11 Å. One Zn lies on a 6-fold site of Al, with 6 O at 1.92 to 2.41 Å. Those two atoms are 2.69 Å apart.", "relaxation_energy_eV": {"HSE06": 1.5, "DD-r²SCAN": 1.65, "HISS": 1.63, "r²SCAN": 1.45}, "phonon_energy_meV": {"HSE06": 25, "DD-r²SCAN": 22, "HISS": 22, "r²SCAN": 31}, "Huang_Rhys_factor": {"HSE06": 47.0, "DD-r²SCAN": 61.0, "HISS": 60.0, "r²SCAN": 38.0}}, {"charge": -2, "net_spin_μB": 0, "structure_in_HSE06": "One Hf lies 0.40 Å from a 6-fold site of Al, with 6 O at 2.03 to 2.21 Å and 1 Zn at 2.53 Å. One Zn lies on a 6-fold site of Al, with 3 O at 1.98 Å and 1 Hf at 2.53 Å. Those two atoms are 2.53 Å apart.", "relaxation_energy_eV": {"HSE06": 1.54, "DD-r²SCAN": 2.3, "HISS": 2.29, "r²SCAN": 1.34}, "phonon_energy_meV": {"HSE06": 36, "DD-r²SCAN": 30, "HISS": 31, "r²SCAN": 38}, "Huang_Rhys_factor": {"HSE06": 35.0, "DD-r²SCAN": 67.0, "HISS": 65.0, "r²SCAN": 29.0}}], "electron_capture": {"reaction": "Hf_Al–Zn_Al(-1) + e⁻ → Hf_Al–Zn_Al(-2)", "centre": "repulsive", "energy_released_eV": {"HSE06": 0.45, "DD-r²SCAN": 1.15, "HISS": 0.94, "r²SCAN": 0.31}, "barrier_on_the_curves_eV": {"HSE06": 0.2, "DD-r²SCAN": 0.2, "HISS": 0.22, "r²SCAN": 0.23}, "Marcus's_barrier_eV": {"HSE06": 0.19, "DD-r²SCAN": 0.09, "HISS": 0.13, "r²SCAN": 0.21}, "absorbed_light_that_frees_the_carrier_eV": {"HSE06": 1.95, "DD-r²SCAN": 2.8, "HISS": 2.57, "r²SCAN": 1.76}, "direct_multiphonon_cross_section_at_300_K_cm²": {"HSE06": 4.3e-19, "DD-r²SCAN": 1.3e-18, "HISS": 3.8e-19, "r²SCAN": 1.7e-19}, "its_range_among_the_hybrids_in_decades": 0.5, "in_HSE06": {"coupling_eV_per_u½Å": 0.085, "coupling_taken_at": "Hf_Al–Zn_Al(-2)", "Sommerfeld_factor_at_300_K": 0.011, "coefficient_at_300_K_cm³_per_s": 8.2e-12, "cross_section_cm²": {"150 K": 4.2e-21, "450 K": 3.9e-18}, "its_activation_energy_near_300_K_eV": 0.16}}, "hole_capture": {"reaction": "Hf_Al–Zn_Al(-2) + h⁺ → Hf_Al–Zn_Al(-1)", "centre": "attractive", "energy_released_eV": {"HSE06": 7.66, "DD-r²SCAN": 9.0, "HISS": 8.51, "r²SCAN": 6.84}, "barrier_on_the_curves_eV": {"HSE06": "over 2.5", "DD-r²SCAN": "over 2.5", "HISS": "over 2.5", "r²SCAN": "over 2.5"}, "Marcus's_barrier_eV": {"HSE06": "over 2.5", "DD-r²SCAN": "over 2.5", "HISS": "over 2.5", "r²SCAN": "over 2.5"}, "emitted_light_eV": {"HSE06": 6.16, "DD-r²SCAN": 7.35, "HISS": 6.88, "r²SCAN": 5.39}, "its_width_at_0_K_eV": {"HSE06": 0.65, "DD-r²SCAN": 0.61, "HISS": 0.61, "r²SCAN": 0.66}, "doubts_on_the_cross_section": "In HSE06 the capture releases over three times its relaxation energy, where one vibration gives far too little, and other routes usually take over. An attractive centre often captures much faster through its hydrogen-like states.", "direct_multiphonon_cross_section_at_300_K_cm²": {"HSE06": "under 1e-24", "DD-r²SCAN": "under 1e-24", "HISS": "under 1e-24", "r²SCAN": "under 1e-24"}, "in_HSE06": {"coupling_eV_per_u½Å": 0.092, "coupling_taken_at": "Hf_Al–Zn_Al(-1)", "Sommerfeld_factor_at_300_K": 31.0}}, "agreement_between_methods": {"the_level_lies": {"in the gap's upper half": "HSE06, DD-r²SCAN, HISS and r²SCAN"}, "the_lower_barrier_on_the_curves_is": {"the electron's": "HSE06, DD-r²SCAN, HISS and r²SCAN"}, "the_electron's_capture_is": {"not inverted": "HSE06, DD-r²SCAN, HISS and r²SCAN"}, "the_hole's_capture_is": {"inverted": "HSE06, DD-r²SCAN, HISS and r²SCAN"}, "range_of_λ_among_the_hybrids_as_percent_of_its_mean": 25}, "atoms_in_HSE06": {"orbital_that_takes_the_carrier": "By Löwdin's projections at x = 0.5 and one k-point, which can make like atoms differ, it has 48% on Hf1 (mostly d) and 19% on Zn1 (mostly s), and 2% on the half of the atoms that is furthest from the defect.", "columns": "atom | place at x = 0, in Å from the defect's middle | move to x = 1, in Å | moments at x = 0 and 1, in μB | Bader charges likewise", "nearest_atoms": ["Hf1 | 0.00 0.00 1.34 | 0.00 0.00 -0.18 | 0.50 0.00 | 2.31 2.25", "Zn1 | 0.00 0.00 -1.34 | 0.00 0.00 -0.03 | 0.15 0.00 | 1.21 0.62", "O1 | -0.79 -1.64 -1.97 | -0.02 -0.05 -0.05 | 0.01 0.00 | -1.64 -1.67", "O2 | -1.02 1.50 -1.97 | -0.03 0.04 -0.05 | 0.01 0.00 | -1.64 -1.67", "O3 | 1.81 0.14 -1.97 | 0.05 0.01 -0.05 | 0.01 0.00 | -1.64 -1.67", "O4 | 0.88 1.54 0.28 | 0.13 0.08 0.18 | 0.06 0.00 | -1.61 -1.61", "O5 | 0.90 -1.53 0.28 | 0.00 -0.15 0.18 | 0.06 0.00 | -1.60 -1.61", "O6 | -1.77 -0.01 0.28 | -0.13 0.07 0.18 | 0.06 0.00 | -1.61 -1.61", "O7 | 1.81 -0.14 2.41 | -0.02 -0.02 0.01 | 0.02 0.00 | -1.66 -1.67", "O8 | -1.03 -1.50 2.42 | -0.01 0.02 0.01 | 0.02 0.00 | -1.66 -1.67", "O9 | -0.79 1.64 2.42 | 0.03 0.00 0.01 | 0.02 0.00 | -1.66 -1.67"]}, "curves_in_HSE06": {"columns": "x | Q in u½Å | the cell's energy in eV above its own minimum, of Hf_Al–Zn_Al(-1) | of Hf_Al–Zn_Al(-2). Brackets mark a point that the curve leaves out, as one charge's electrons are changing their state there or before it, and a dash one that wasn't obtained.", "points": ["-1.50 | -4.81 | 2.627 | –", "-1.19 | -3.81 | 1.451 | –", "-0.88 | -2.83 | 0.698 | (2.444)", "-0.39 | -1.27 | 0.117 | (1.723)", "0.00 | 0.00 | 0.000 | 1.145", "0.25 | 0.80 | 0.054 | 0.733", "0.50 | 1.60 | 0.238 | 0.357", "0.75 | 2.41 | 0.581 | 0.095", "1.00 | 3.21 | 1.105 | 0.000", "1.31 | 4.20 | 2.013 | 0.158", "1.59 | 5.12 | 3.134 | 0.611", "1.89 | 6.06 | 4.573 | 1.408", "2.20 | 7.05 | 6.377 | 2.606"]}, "repeats": {"HSE06_in_80_sites_at_one_k_point": {"level_above_valence_band_eV": 7.85, "distance_u½Å": 3.53, "relaxation_energies_eV": [1.51, 1.76], "barriers_eV": {"electron": 0.29, "hole": "over 2.5"}, "sum_of_that_cell's_own_two_relaxation_energies_at_those_structures_eV": {"HSE06 in our DFT code": 2.213, "HSE06 in VASP 6.6.1, at 600 eV": 2.203, "the RPA on HSE06's orbitals, in our DFT code, for which one k-point is rough, above all in a narrow gap": 2.266}}, "HSE06_in_380_sites_at_one_k_point": {"level_above_valence_band_eV": 7.65, "distance_u½Å": 3.17, "relaxation_energies_eV": [1.49, 1.49], "barriers_eV": {"electron": 0.19, "hole": "over 2.5"}, "cross_sections_at_300_K_cm²": {"electron": 6.4e-19, "hole": "under 1e-24"}}}, "host_crystal": {"primitive_cell_Å": ["-4.7596 0.0000 0.0000", "2.3798 -4.1219 0.0000", "-2.3798 1.3740 4.3321"], "supercell_matrix": [[-2, -3, -1], [0, 2, -1], [3, 0, -1]], "nearest_image_Å": 12.7, "means_over_directions_in_r²SCAN": {"optical_permittivity": 3.1, "static_permittivity": 10.1, "mean_longitudinal_optical_phonon_meV": 108}, "masses_of_one_band_and_valley_in_HSE06": {"electron": {"density_of_states": 0.38, "harmonic_mean": 0.38}, "hole": {"density_of_states": 2.1, "harmonic_mean": 0.9}}}, "notes_on_the_results": {"notes_with_values_in_HSE06_unless_they_name_another_method": ["This Hf_Al–Zn_Al(-1) lies 0.02 eV above the lowest that was found at that charge. The level between the two charges' lowest states is at 7.68 eV from the valence band's edge.", "At the other charge's structure Hf_Al–Zn_Al(-2) has a lower electronic state than the one whose values are given: by 0.67 eV in DD-r²SCAN (net spin 2 μB) and 0.56 eV in HISS (net spin 2 μB).", "In the search for starts this pair at -2 lay above its separated parts at every Fermi level, so there it isn't bound, and would last only while they can't move.", "In DD-r²SCAN and HISS the carrier changes its orbital on the defect between the minima. The curves keep to one orbital, so barriers beyond that change are less sure."]}, "run_times": ["HSE06 relaxation and search for lower electronic states in our DFT code, 3 runs (190 atoms): 21 to 36 s each on one H100.", "HSE06 in our DFT code: both charges' relaxations, the points of both curves, and the searches for lower electronic states, 3 runs (80 to 380 atoms): 135 to 501 s each on one H100.", "HSE06 relaxation of the perfect supercell, and band edges in the primitive cell, in our DFT code, 3 runs (80 to 380 atoms): 9 to 22 s each on one H200.", "HSE06 electron–phonon couplings with the band edges in our DFT code, 2 runs (190 to 380 atoms): 119 to 381 s each on one H100.", "DD-r²SCAN in our DFT code: both charges' relaxations, the points of both curves, and the searches for lower electronic states (190 atoms): 331 s on one H100.", "DD-r²SCAN relaxation of the perfect supercell, and band edges in the primitive cell, in our DFT code (190 atoms): 14 s on one H200.", "HISS in our DFT code: both charges' relaxations, the points of both curves, and the searches for lower electronic states (190 atoms): 329 s on one H100.", "HISS relaxation of the perfect supercell, and band edges in the primitive cell, in our DFT code (190 atoms): 28 s on one H200.", "r²SCAN in our DFT code: both charges' relaxations, the points of both curves, and the searches for lower electronic states (190 atoms): 793 s on 32 vCPUs (Intel Xeon 6975P-C).", "r²SCAN relaxation of the perfect supercell, and band edges in the primitive cell, in our DFT code (190 atoms): 12 s on 32 vCPUs (AMD EPYC).", "two points in the RPA on HSE06's orbitals in our DFT code, in the small cell, 2 runs (80 atoms): 85 to 129 s each on one H100."]}